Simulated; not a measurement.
{"formula": "CoSi", "space_group": "Pm-3m", "property": "magnetic ground state among collinear orders", "method": {"name": "r²SCAN", "program": "dft", "known_error": "On metals of V to Ni other than oxides and halides in our tests, it told rightly whether a magnet has a net moment or is an antiferromagnet in 82 of 96, made strong magnets' net moments 14% too large on average, and gave moments to 13 of 22 that have no magnetic order."}, "notes": ["The moments are spins alone, and a site's is that within a sphere whose radius is about 0.4 of its atom's shortest bond.", "Moments that are too large can reverse the polarisation's sign, as they do in iron.", "A real form can lie above another if it is made at high pressure or temperature. DFT can also misrank two forms, as r²SCAN puts rutile above anatase, and hcp Co above bcc.", "r²SCAN puts the magnetic metals Cr, Fe and Co too low in energy beside many of their compounds, so one that has been made can seem unstable, most of all where that element is among its competing phases.", "In our tests r²SCAN made most magnetic metals' net moments too large, a few by over half. A weak moment can be several times too large, and even a large one may not be real."], "caution": "Some of these results are doubtful; see the notes after them.", "structure": {"cell": {"a": 2.763}, "sites": [["Co", "1a", 0, 0, 0], ["Si", "1b", 0.5, 0.5, 0.5]], "relaxed_in": "r²SCAN", "starting_structure": "a calculated one from the Materials Project"}, "values": {"magnetic_order": "ferromagnetic", "kind_of_order_is_decided_in_this_method": true, "net_moment_μB_per_formula_unit": 0.92, "magnetisation_T": 0.51, "site_moments_μB": {"Co": 0.97}, "list_of_orders": [{"order": "parallel spins", "energy_meV_per_magnetic_atom": 0}, {"order": "spins opposed in 1/6 of the Co–Co pairs at 2.76 Å", "energy_meV_per_magnetic_atom": 37}, {"order": "spins opposed in 1/3 of the Co–Co pairs at 2.76 Å", "energy_meV_per_magnetic_atom": 71}, {"order": "spins opposed in half of the Co–Co pairs at 2.76 Å (0.6 μB on Co)", "energy_meV_per_magnetic_atom": 97}]}, "ground_state": {"method": "r²SCAN", "program": "dft", "energy_above_hull_meV_per_atom": 154}, "notes_on_the_results": {"notes": ["By their coarse meshes of k-points, the list's energies can be several meV off.", "The polarisation is averaged over about 0.1 eV, and is negative since it favours the minority spin.", "The crystal lies 154 meV per atom above another structure of this formula, a measured one (COD 1010036) in space group P2_13.", "This is the lowest state found from seven collinear starts. The list's distances and energies, per Co, are from rougher runs with fewer k-points, on the structure relaxed from parallel spins. With the two compared states relaxed and with the full k-points, the best other state of short period lies 61 meV per Co higher. An order that turns over less often, as with two layers up and two down, lies closer to parallel spins, at +28 meV per Co with the full k-points, but isn't counted as the best other state. The list leaves out further states, from +143 up."]}}